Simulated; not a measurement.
{"formula": "Na3NiH5", "space_group": "Cmcm", "property": "Bader charges", "method": {"name": "r²SCAN, with Bader's analysis of the density", "program": "our DFT code", "known_error": "In our tests on over 100 crystals, our DFT code's and VASP's mean charges of an element differed by 0.01 e in the median, and by about 0.3 e at most, in perchlorates, where our DFT code's match a calculation with all the electrons."}, "notes": ["Sites are numbered by element in the order of the structure's list, and are given only where an element's atoms differ by 0.05 e or more.", "A Bader charge is not an oxidation state: in a salt it's usually smaller, and in an alloy it also counts how the atoms share the space.", "Our own script averages the atoms' charges, and gives any maximum of the density on a bond between two like atoms of a non-metal or metalloid to those atoms."], "values": {"mean_charges_e": {"Na": 0.83, "Ni": 0.09, "H": -0.52}, "charges_of_unlike_sites_e": {"H1": -0.62, "H2": -0.5, "H3": -0.48}, "mean_basin_volumes_Å3": {"Na": 9.5, "Ni": 15.5, "H": 10.4}}, "structure": {"cell": {"a": 7.536, "b": 6.89, "c": 7.402}, "sites": [["Na", "4c", 0, 0.1723, 0.25], ["Na", "8e", 0.2919, 0, 0], ["Ni", "4c", 0, 0.7472, 0.25], ["H", "4c", 0, 0.5069, 0.25], ["H", "8f", 0, 0.2048, 0.5494], ["H", "8g", 0.2002, 0.7722, 0.25]], "relaxed_in": "r²SCAN", "starting_structure": "a calculated one from the Open Quantum Materials Database"}, "ground_state": {"method": "r²SCAN", "program": "our DFT code", "energy_above_hull_meV_per_atom": 9, "magnetic_order": "none"}, "notes_on_the_results": {"notes": ["The remaining notes are on the crystal's structure and ground state.", "At its size, the gap in r²SCAN is typically 20 to 40% too narrow, by our tests, and can be under half the real one."]}, "run_times": {"this_property": ["Our DFT code, r²SCAN single point with Bader charges (18 atoms, 192 k-points): 17 s on 4 vCPUs (AMD EPYC)."]}}